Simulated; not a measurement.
{"formula": "CsLiAc2O4", "space_group": "Cmcm", "property": "orbital make-up of the electronic states", "method": {"name": "r²SCAN, with Löwdin's projections of the states", "program": "our DFT code", "known_error": "In our tests on 61 crystals, our DFT code and VASP agreed within 0.05 eV on a centre and 1 point on a share nine times in ten, but another choice of orbitals often changes a share by 10 to 60% of itself, and typically moves a centre by 0.1 eV, or by 0.3 for an early metal's d and 0.7 for a metal's p."}, "notes": ["Our DFT code projects the states on free atoms' orbitals, made orthogonal by Löwdin's method, and our own script averages over energy, so counts and shares are approximate.", "A shell's centre is the mean energy of the middle 80% of its filled states, over all its element's atoms, and its marks are the means around their 10% and 90% points. Its count includes its share of the bonds, so a formally empty shell has one too.", "What a shell has below the lowest energy that is counted, as in the 2s bands of N, O and F, is left out, so its count can be short.", "Energies are from the valence-band top, and states are counted down to −12 eV, or −17 for Cs 5p. A shell may have gaps between its marks, so its centre is a mean and needn't be a level. Weight in a distant band can pull a mark far out, and the centre too.", "The shares of the highest filled and the lowest empty state are means over any states that are degenerate with them. Those within 0.3 eV can differ, since a flatter band nearby can outweigh that state.", "The rest of the states lies in shells that aren't named, such as most elements' outer s, or in no orbital, as between the atoms. Most metals' empty p shells aren't projected on, so their neighbours' counts and shares take in part of that weight.", "The empty d shell of Cs isn't projected on, so the other atoms' shares take in part of that weight.", "The d shell of Ac is wide enough to take in part of the neighbours' states, so its weight in the filled states can be too high.", "The f shell of Ac is empty in the free atom, so its count is mixed in from other states, and its weight in the filled states depends much on the projection.", "r²SCAN puts the empty f levels of Ac too low, so their share of the lowest empty states can be too high.", "These states are calculated without spin–orbit coupling, which would split Cs 5p.", "The remaining notes are on the crystal's structure and ground state.", "The gap in r²SCAN is typically 20 to 30% too narrow, by our tests.", "With spin–orbit coupling a gap in r²SCAN is usually too narrow, so it needn't be nearer the real one than the gap without."], "values": {"filled_shells": {"Cs 5p": {"electrons_per_atom": 5.9, "centre_eV": -7.76, "lower_mark_eV": -8.2, "upper_mark_eV": -7.4}, "Ac 6d": {"electrons_per_atom": 1.2, "centre_eV": -1.65, "lower_mark_eV": -3.8, "upper_mark_eV": -0.7}, "Ac 5f": {"electrons_per_atom": 0.5, "centre_eV": -1.16, "lower_mark_eV": -5.1, "upper_mark_eV": -0.3}, "O 2p": {"electrons_per_atom": 4.9, "centre_eV": -1.17, "lower_mark_eV": -2.1, "upper_mark_eV": -0.3}}, "shares_within_0.3_eV_of_the_valence_band_top_percent": {"O 2p": 85, "Ac 5f": 3, "Ac 6d": 3, "the rest": 9}, "shares_within_0.3_eV_of_the_conduction_band_bottom_percent": {"Ac 6d": 58, "Ac 5f": 5, "O 2p": 4, "the rest": 34}, "shares_of_the_highest_filled_state_percent": {"O 2p": 86, "Ac 5f": 3, "Ac 6d": 1, "the rest": 10}, "shares_of_the_lowest_empty_state_percent": {"Ac 6d": 58, "Ac 5f": 4, "O 2p": 2, "the rest": 35}}, "structure": {"cell": {"a": 3.854, "b": 13.02, "c": 12.374}, "sites": [["Cs", "4c", 0, 0.1004, 0.25], ["Li", "4c", 0, 0.813, 0.25], ["Ac", "8f", 0, 0.3677, 0.0567], ["O", "4a", 0, 0, 0], ["O", "4c", 0, 0.3894, 0.25], ["O", "8f", 0, 0.2459, 0.6027]], "relaxed_in": "r²SCAN", "starting_structure": "a calculated one from the Alexandria database"}, "ground_state": {"method": "r²SCAN", "program": "our DFT code", "energy_above_hull_meV_per_atom": 14, "magnetic_order": "none"}, "notes_on_the_results": {"notes": ["The highest energy at which Cs 5p holds most of the states is −7.18 eV, and the next band begins 4.70 eV above that."]}, "run_times": {"this_property": ["Our DFT code, r²SCAN single point with density of states (16 atoms, 147 k-points, 1,125-point k-mesh for the density of states): 58 s on 16 vCPUs (Intel Xeon)."]}}